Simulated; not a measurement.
{"material": "amorphous Zn₇₆Hf₂₄ oxide", "nominal_atomic_percent": {"Hf": 10.71, "O": 55.36, "Zn": 33.93}, "how_its_cells_were_made": "The learned potential PET-MAD-S 1.6 cooled 6 melts of about 102 atoms (starting temperature 3800 to 4300 K) at 84 to 95 K/ps, with its pressure corrected to DFT's, to 45% of their starting temperature, and then to 300 K in a few ps. VASP, in r²SCAN+rVV10 without spin, then relaxed each glass's atoms and volume at 0 K. Springs kept the hot anions from pairing. So fast a quench leaves more disorder than a real glass has, and the composition may really crystallise or unmix.", "cell": "Number 2 of 6. One cell's values scatter about the glass's.", "atoms_in_the_cell": {"Hf": 11, "O": 57, "Zn": 35}, "structure": {"method": "A learned potential's quench, last relaxed in r²SCAN+rVV10 by our DFT code.", "cubic_cell_side_angstrom": 10.848, "positions_angstrom": {"Hf": [[2.82, 0.15, 7.04], [0.5, 5.79, 1.04], [3.51, 6.45, 9.53], [10.74, 1.55, 7.35], [8.07, 4.9, 3.22], [3.99, 0.34, 3.46], [3.02, 3.08, 1.47], [1.98, 7.54, 6.74], [10.38, 4.54, 6.15], [8.31, 9.43, 7.77], [6.94, 9.9, 4.86]], "O": [[3.2, 8.05, 10.72], [4.24, 10.75, 0.33], [0.11, 5.02, 10.0], [0.83, 3.97, 4.51], [4.82, 3.15, 0.25], [6.68, 3.74, 4.24], [7.56, 6.94, 3.61], [8.79, 7.52, 8.71], [3.42, 4.57, 8.46], [0.54, 6.24, 6.51], [3.97, 9.89, 8.2], [10.66, 7.6, 0.36], [4.73, 7.51, 2.26], [4.06, 0.31, 5.37], [9.78, 5.39, 2.18], [5.45, 6.14, 9.96], [3.68, 4.32, 5.55], [1.03, 10.4, 0.32], [7.29, 1.06, 1.39], [3.89, 1.88, 7.67], [3.82, 7.07, 7.52], [1.46, 7.37, 8.76], [1.71, 9.44, 6.29], [6.46, 8.77, 8.63], [2.64, 5.32, 0.13], [0.89, 3.46, 7.58], [6.98, 2.65, 7.32], [6.89, 10.59, 6.8], [7.32, 8.48, 0.7], [5.6, 10.05, 3.17], [8.38, 9.8, 3.36], [8.85, 5.28, 5.12], [1.12, 3.78, 1.56], [2.42, 2.42, 10.41], [8.89, 2.89, 3.04], [9.32, 4.85, 7.85], [9.85, 10.63, 6.87], [0.03, 0.48, 3.72], [3.6, 4.55, 2.76], [6.12, 0.96, 9.39], [9.75, 1.94, 9.16], [1.73, 6.54, 2.45], [0.01, 8.39, 4.29], [9.05, 10.08, 9.55], [2.71, 9.65, 2.83], [5.62, 8.38, 5.43], [1.53, 1.45, 6.03], [9.67, 2.58, 6.01], [1.36, 0.49, 8.55], [6.45, 5.93, 7.13], [2.83, 7.07, 4.88], [8.28, 8.53, 5.89], [4.77, 2.1, 2.8], [2.32, 1.52, 2.66], [7.59, 3.79, 9.8], [7.31, 1.05, 4.5], [6.76, 5.19, 1.74]], "Zn": [[9.14, 8.01, 3.79], [10.81, 9.98, 5.3], [3.97, 9.07, 1.31], [7.74, 2.59, 5.58], [1.58, 3.89, 9.4], [1.33, 8.53, 10.43], [4.14, 2.88, 9.3], [4.63, 5.34, 6.88], [5.35, 10.01, 9.64], [7.49, 6.73, 5.68], [2.55, 0.47, 10.22], [6.78, 2.14, 2.9], [5.09, 8.6, 7.22], [5.71, 1.18, 7.38], [6.61, 7.12, 1.8], [10.6, 3.6, 2.81], [2.3, 5.25, 4.17], [1.1, 10.76, 2.2], [4.8, 3.75, 4.07], [7.21, 10.05, 1.74], [7.41, 4.43, 7.87], [6.91, 6.91, 8.96], [3.53, 6.18, 1.67], [8.99, 8.38, 10.61], [5.68, 1.39, 0.43], [7.76, 1.87, 9.16], [9.03, 0.9, 3.44], [10.56, 0.28, 9.95], [1.15, 2.02, 4.26], [4.48, 7.76, 4.11], [10.45, 6.45, 8.57], [6.2, 4.53, 0.07], [2.67, 3.25, 6.79], [9.5, 3.91, 9.63], [1.67, 8.11, 3.51]]}}, "density": {"method": "The volume that VASP's r²SCAN+rVV10 gave after the learned potential's quench.", "known_error": "It was 4% from the measured density (root mean square) in 45 oxide glasses and dense films.", "g_per_cm3": 6.72}, "thermal_conductivity": {"method": "Calculated by the harmonic theory of Allen and Feldman, in r²SCAN+rVV10 without spin, by our plane-wave PAW DFT code. That relaxed the cell's atoms again at its volume, to 0.003 eV/Å, and found its force constants by perturbation theory, at 500 eV and Γ. They were interpolated to 4×4×4 wavevectors, with the long-ranged forces of the Born charges. A mode's diffusivity sums its couplings to the others by the heat flux, and we gave that sum's delta function a Gaussian's standard deviation of 0.89 meV, which is four spacings of the lower half of the modes. The modes have Bose–Einstein statistics, and the structure is frozen at every temperature. Anharmonicity, the long free paths of sound waves, any electrons' heat and a film's interfaces are left out.", "known_error": "It usually reads low, and it failed its check on films. For about 55 bulk oxide glasses at room temperature, it gave a median 0.8 of the measured value, and 0.65 to 1.1 for eight in ten. About a quarter of those were measured as diffusivities, which we multiplied by our own heat capacities. For 19 oxide and nitride films the median was 0.8 too, but that range was 0.5 to 1.6, and it predicted the changes between one laboratory's films no better than assuming none. In–Zn and In–Ga–Zn oxides read 0.45 to 0.75, and no oxide of Hf or Zr could be checked. Other temperatures are nearly unchecked, and the cold values can be much lower still, as Si₃N₄'s was at 100 K.", "at_300_k_w_per_m_k": 0.756, "along_x_y_and_z_at_300_k_w_per_m_k": [0.772, 0.771, 0.724], "by_temperature_w_per_m_k": {"100 K": 0.438, "150 K": 0.567, "200 K": 0.655, "250 K": 0.714, "300 K": 0.756, "400 K": 0.806, "500 K": 0.833, "600 K": 0.848}}, "dielectric_response": {"method": "Perturbation theory in r²SCAN+rVV10 by our DFT code, on a shifted 2×2×2 mesh, with the ions' part from the harmonic modes at Γ. One soft mode can dominate that part in a cell.", "known_error": "These weren't themselves checked against measurements. In 356 oxide cells both constants were a median 2% above those of a method in VASP, whose static constant erred by about 25% against measured oxides. That one was 1.6 to 1.8 times too high for five of nine films with much La or Zr, and only 0.4 to 0.6 of the four highest measured constants, those of Nb₂O₅, SrTa₂O₆, LaLuO₃ and a bismuth borate.", "electronic_dielectric_constant": 4.08, "static_dielectric_constant": 14.4, "mean_born_charges_e": {"Hf": 4.85, "O": -2.23, "Zn": 2.11}}, "run_times": ["r²SCAN+rVV10 relaxation, perturbation theory with a field and Allen–Feldman sums in our DFT code (103 atoms): 784 s on 16 vCPUs (AMD EPYC)."]}